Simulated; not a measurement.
{"formula": "LiBa2PuO6", "space_group": "Fm-3m", "property": "orbital make-up of the electronic states", "method": {"name": "r²SCAN+U (U = 1 eV on Pu), with Löwdin's projections of the states", "program": "dft", "known_error": "We haven't tested it with a U on an f shell, and without a U another choice of orbitals often changes a share by 10 to 60% of itself, and typically moves a centre by 0.1 eV, or by 0.3 for an early metal's d and 0.7 for a metal's p."}, "notes": ["The DFT code projects the states on free atoms' orbitals, made orthogonal by Löwdin's method, and our own script averages over energy, so counts and shares are approximate.", "A shell's centre is the mean energy of the middle 80% of its filled states, over all its element's atoms, and its marks are the means around their 10% and 90% points. Its count includes its share of the bonds, so a formally empty shell has one too.", "What a shell has below the lowest energy that is counted, as in the 2s bands of N, O and F, is left out, so its count can be short.", "Energies are from the valence-band top, and states are counted down to −12 eV, or −17 for Ba 5p. A shell may have gaps between its marks, so its centre is a mean and needn't be a level. Weight in a distant band can pull a mark far out, and the centre too.", "The U lowers the filled states of the shell that it acts on and raises the empty ones, so these figures depend on its size.", "In reality the 5f states of Pu are much changed by spin–orbit coupling and by correlation, which are left out, so their figures are only a rough guide.", "The shares of the highest filled and the lowest empty state are means over any states that are degenerate with them. Those within 0.3 eV can differ, since a flatter band nearby can outweigh that state.", "The rest of the states lies in shells that aren't named, such as most elements' outer s, or in no orbital, as between the atoms. Most metals' empty p shells aren't projected on, so their neighbours' counts and shares take in part of that weight.", "The empty d shell of Ba is projected on for the shares, and not for the counts.", "The d shells of Ba and Pu are wide enough to take in part of the neighbours' states, so their weight in the filled states can be too high.", "These states are calculated without spin–orbit coupling, which would split Ba 5p.", "The remaining notes are on the crystal's structure and ground state.", "With spin–orbit coupling a gap in r²SCAN+U is usually too narrow, so it needn't be nearer the real one than the gap without.", "r²SCAN+U can choose the wrong magnetic order, or give one to a crystal that really has none."], "caution": "The crystal's structure or ground state is in some doubt; see the notes after the results.", "structure": {"cell": {"a": 8.343}, "sites": [["Li", "4a", 0, 0, 0], ["Ba", "8c", 0.25, 0.25, 0.25], ["Pu", "4b", 0.5, 0.5, 0.5], ["O", "24e", 0.2605, 0, 0]], "relaxed_in": "r²SCAN+U (U = 1 eV on Pu)", "starting_structure": "a calculated one from the Alexandria database"}, "values": {"filled_shells": {"Ba 5p": {"electrons_per_atom": 5.9, "centre_eV": -10.69, "lower_mark_eV": -10.9, "upper_mark_eV": -9.7}, "Pu 6d": {"electrons_per_atom": 1.8, "centre_eV": -3.19, "lower_mark_eV": -7.5, "upper_mark_eV": -2.7}, "Pu 5f": {"electrons_per_atom": 4.8, "centre_eV": -1.9, "lower_mark_eV": -2.7, "upper_mark_eV": -0.7}, "O 2p": {"electrons_per_atom": 4.8, "centre_eV": -1.91, "lower_mark_eV": -3.4, "upper_mark_eV": -0.3}}, "shares_within_0.3_eV_of_the_valence_band_top_percent": {"O 2p": 84, "Pu 5f": 8, "Ba 5d": 1, "the rest": 8}, "shares_within_0.3_eV_of_the_conduction_band_bottom_percent": {"Pu 5f": 78, "O 2p": 16, "Ba 5d": 3, "the rest": 2}, "shares_of_the_highest_filled_state_percent": {"O 2p": 81, "Pu 5f": 9, "the rest": 9}, "shares_of_the_lowest_empty_state_percent": {"Pu 5f": 79, "O 2p": 15, "Ba 5d": 4, "the rest": 2}}, "ground_state": {"method": "r²SCAN+U", "program": "dft", "energy_above_hull_meV_per_atom": 0, "magnetic_order": "antiferromagnetic"}, "notes_on_the_results": {"notes": ["The highest energy at which Ba 5p holds most of the states is −10.43 eV, and the next band begins 6.50 eV above that.", "The remaining notes are on the crystal's structure and ground state.", "The crystal's relaxation began in space group C2/m with 10 atoms in the primitive cell, and ended within 0.03 Å of the higher symmetry of space group Fm-3m.", "The ground state's moments on plutonium are the spins alone, without the orbital moments that spin–orbit coupling brings. The real moments on plutonium, and their order, may be quite different, or they may vanish.", "The electrons with a U may settle in several states, and this is the lowest that a search found in this cell."]}, "run_times": {"this_property": ["r²SCAN+U single point with density of states, 2 runs (20 atoms, 75 k-points, 700-point k-mesh for the density of states, spin-polarised): 3.2 to 4.0 min each on 16 vCPUs (Intel Xeon).", "Of these, the runs added for the analysis of the shells (methods run: r²SCAN+U) used 63 vCPU-minutes.", "Of these, the runs added for the analysis of the band edges (methods run: r²SCAN+U) used 52 vCPU-minutes.", "A calculation may also rest on runs that weren't added for it."]}}